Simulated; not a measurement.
{"formula": "GeSe", "space_group": "Pnma", "property": "an insulator's gap by self-consistent GW, with excitons in the screening", "method": {"name": "QSGW with the vertex, starting from the crystal as relaxed in r²SCAN+rVV10", "program": "VASP 6.6.1; our DFT code", "as_run": ["QSGW with the vertex, by VASP on top of our DFT code's G₀W₀, on the structure that r²SCAN+rVV10 relaxed in our DFT code, without spin–orbit coupling or phonons. Starting from HSE06, the levels and orbitals are iterated in both G and the screening, first plainly and then with the attraction between electrons and holes in the screening."], "by_quantity": ["band gap, least direct gap: QSGW with the vertex"], "in_general": "Quasiparticle self-consistent GW, with a vertex that adds the attraction between electrons and holes to its screening, and so removes most of plain QSGW's excess. A like method missed measured gaps by 0.3 eV on average over 101 crystals (Großmann and colleagues, 2025). Spin–orbit coupling and phonons, which both narrow gaps, are left out. Our DFT code calculates the first step and VASP the further cycles. Our own scripts extrapolate the first step in plane waves and k-points, add the cycles' change, corrected for their coarse mesh, and interpolate onto denser bands.", "caveats": ["The vertex's step is from 16 k-points, with 40 filled bands and 15 empty ones. The numerical error is about ±0.12 eV, its largest part from the vertex's bands and cycles."]}, "notes": ["QSGW with the vertex, by VASP on top of our DFT code's G₀W₀, on the structure that r²SCAN+rVV10 relaxed in our DFT code, without spin–orbit coupling or phonons. Starting from HSE06, the levels and orbitals are iterated in both G and the screening, first plainly and then with the attraction between electrons and holes in the screening.", "The attraction between electrons and holes makes the electrons screen more strongly, and that is what narrows the gap."], "caution": "Some of these results are doubtful; see the notes after them.", "structure": {"cell": {"a": 10.957, "b": 3.798, "c": 4.547}, "sites": [["Ge", "4c", 0.1242, 0.25, 0.1164], ["Se", "4c", 0.3518, 0.25, 0.9896]], "relaxed_in": "r²SCAN+rVV10", "starting_structure": "a measured one from the Crystallography Open Database"}, "values": {"band_gap_by_QSGW_with_the_vertex_in_eV": 1.64, "least_direct_gap_by_QSGW_with_the_vertex_in_eV": 1.64}, "notes_on_the_results": {"notes": ["Band gap by QSGW with the vertex: 1.64 eV, direct, at Γ. Other k-points, in another valley or along a flat band, lie so near an edge in energy that whether the gap is direct is too close to tell.", "Between the two edge states HSE06 gives a gap of 1.36 eV, one step of GW from it gives 1.61, QSGW gives 1.73 and QSGW with the vertex gives 1.64."], "on_the_method": {"uncertainty_of_the_calculation": {"band gap": "0.12 eV"}}}, "run_times": {"this_calculation": ["Our DFT code, G₀W₀@HSE06 quasiparticle energies with their ground state (8 atoms, 36 k-points, 490 bands, 100 eV screening cutoff): 14 min on 16 vCPUs (AMD EPYC).", "Our DFT code, G₀W₀@HSE06 quasiparticle energies with their ground state (8 atoms, 96 k-points, 490 bands, 100 eV screening cutoff): 17 min on 60 vCPUs (Intel Xeon).", "Our DFT code, G₀W₀@r²SCAN quasiparticle energies with their ground state, 3 runs (8 atoms, 4 k-points): from 55 s (490 bands, 100 eV screening cutoff) to 5.1 min (971 bands, 165 eV screening cutoff) on 4 vCPUs (Intel Xeon), summing to 7.8 min.", "Our DFT code, G₀W₀@r²SCAN quasiparticle energies with their ground state (8 atoms, 4 k-points, 1,861 bands, 260 eV screening cutoff): 12 min on 16 vCPUs (AMD EPYC).", "Our DFT code, r²SCAN+rVV10 single point with band energies, 2 runs (8 atoms, 60 k-points): 6 s (bands at 2 k-points) and 22 s (bands at 28 k-points) on 4 vCPUs."]}}